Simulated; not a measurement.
{"guest": "Rh", "face": "Al₃Sc(111)", "about": "Rh in place of Al, from the face inwards. That bears on whether it gathers at the face of a growing film of Al3Sc, or is buried in it. The face was cut from the crystal with a = 4.09 Å, with Al and Sc outermost.", "method": "Plane-wave PAW DFT in VASP 6.6.1, with its usual datasets at 450 eV. rev-vdW-DF2 made the structures, from the proposals of the learned potential PET-MAD. RPBE, BEEF-vdW and r²SCAN+rVV10 are single points on those, with all lengths scaled to each one's own lattice. The face is an ideal one, in a small cell with no other defect, and energies are electronic unless they say otherwise. The slab is Al54Sc18, 12.0 Å thick with its lowest 24 atoms held, in a cell of 0.87 nm² by 25.3 Å. Its k-mesh is 2×2 shifted for structures and 4×4 shifted for energies, which are extrapolated from a Gaussian smearing of 0.2 eV, and have a dipole correction. The slab's runs have no spin, and each state was tested for a magnet from one start in rev-vdW-DF2. Against rev-vdW-DF2's, lengths are +1.1% in RPBE, +0.1% in BEEF-vdW, -0.3% in r²SCAN+rVV10. The guest is counted from solid Rh, and the atom that it replaces from solid Al, which needn't be in equilibrium with this compound.", "search": "One Al atom was replaced in each of 3 of its planes. At each site, PET-MAD relaxed 32 starts up to 1.5 Å off the site, and DFT the lowest one or two that stayed within 2.4 Å of it and left the other atoms on theirs. Any structure in which whole planes of the film had slid was set aside, even if lower, since these values are for the unfaulted film. The guest may be lower between the atoms, on top of the face, or where a neighbour has filled the site, none of which is sought here, and nor is any barrier.", "known_errors": ["Our check against measurements, mostly quoted ones, had only lone atoms in pure metals, with no halogen and only two on a lattice site. It added the interstitials' zero-point energies. For the deepest H's energy against the enthalpy of solution in the bulk, in 14 cases (H), rev-vdW-DF2 was off by a mean 0.11 eV (24% of their mean size), and by 21% in the changes between them, which met our mark. The first figure is 42% in RPBE, 52% in BEEF-vdW and 23% in r²SCAN+rVV10. For the face's state against the deepest, beside the enthalpy of segregation, in 15 cases (C, S, Si and H), rev-vdW-DF2 was off by a mean 0.29 eV (23% of their mean size), and by 56% in the changes between them, which missed our mark. The first figure is 25% in RPBE, 25% in BEEF-vdW and 30% in r²SCAN+rVV10. Those on a lattice site were off by 0.70 eV (50%) and 0.75 eV (79%), against measurements that we had marked beforehand as weak.", "In random samples, the differences between a case's states and tops moved by a mean 0.01 eV (1% of their mean size) and at most 0.10 eV, in 174 cases, with two more k-points each way in rev-vdW-DF2. Lone atoms' formation energies then moved by a mean 0.01 eV (1% of their mean size) and at most 0.14 eV, in 171 cases. The Bader charges' grid wasn't tested.", "Our DFT code, a second code with its own datasets, differed on the energies between states and tops by a mean 0.02 eV (1% of their mean size) and at most 0.14 eV, in 122 cases, and in r²SCAN+rVV10 by a mean 0.02 eV (1% of their mean size) and at most 0.15 eV, in 122 cases. It didn't repeat the formation energies.", "On lattice sites, a larger slab moved those differences in rev-vdW-DF2 by a mean 0.11 eV (13% of their mean size) and at most 0.53 eV, in 18 cases, and the formation energies by a mean 0.09 eV (5% of their mean size) and at most 0.59 eV, in 20 cases.", "Between the atoms, a larger slab moved those differences in rev-vdW-DF2 by a mean 0.08 eV (4% of their mean size) and at most 0.37 eV, in 9 cases, and the formation energies by a mean 0.05 eV (4% of their mean size) and at most 0.20 eV, in 9 cases.", "With three times the starts, on the same potential, 1 of 119 states and 1 of 15 tops were new or over 0.05 eV lower."], "sites": [{"site_under_the_outermost_atoms_Å": 0.0, "the_guest_lies": "beside or over the vacancy, rather than in it", "formation_energy_eV": {"rev-vdW-DF2": -0.48, "RPBE": -0.68, "BEEF-vdW": -0.59, "r²SCAN+rVV10": -0.7, "range": "0.22 eV, 36% of their mean size", "signs": "agree"}, "energy_over_that_at_4.9_Å_eV": {"rev-vdW-DF2": 0.39, "RPBE": 0.26, "BEEF-vdW": 0.34, "r²SCAN+rVV10": 0.23, "range": "0.16 eV, 52% of their mean size", "signs": "agree"}, "in_rev-vdW-DF2": {"move_off_the_site_Å": 2.01, "height_over_the_clean_face's_outermost_atoms_Å": -1.04, "nearest_neighbours_Å": {"Al": [2.41, 2.45, 2.45, 2.46, 2.46]}, "bader_charge_e": -2.85, "largest_move_of_a_film_atom_Å": 0.56, "it_and_its_neighbours_Å": "Rh 0.00 0.00 -1.04; Al 0.88 1.52 -2.70; Al 0.87 -1.61 -2.68; Al -1.83 -0.05 -2.68; Al -1.06 1.75 0.32; Al 2.05 -0.05 0.32"}}, {"site_under_the_outermost_atoms_Å": 2.5, "the_guest_lies": "in the site", "formation_energy_eV": {"rev-vdW-DF2": -0.72, "RPBE": -0.8, "BEEF-vdW": -0.8, "r²SCAN+rVV10": -0.78, "range": "0.08 eV, 10% of their mean size", "signs": "agree"}, "energy_over_that_at_4.9_Å_eV": {"rev-vdW-DF2": 0.15, "RPBE": 0.14, "BEEF-vdW": 0.13, "r²SCAN+rVV10": 0.14, "range": "0.02 eV, 14% of their mean size", "signs": "agree"}, "in_rev-vdW-DF2": {"move_off_the_site_Å": 0.09, "height_over_the_clean_face's_outermost_atoms_Å": -2.53, "nearest_neighbours_Å": {"Al": [2.78, 2.78, 2.78, 2.78, 2.81, 2.81, 2.86, 2.86], "Sc": [2.86, 2.94, 2.94, 3.01]}, "bader_charge_e": -2.01, "largest_move_of_a_film_atom_Å": 0.16, "it_and_its_neighbours_Å": "Rh 0.00 0.00 -2.53; Al -0.03 2.78 -2.53; Al 2.42 1.36 -2.53; Al -0.82 1.35 -4.82; Al 1.58 -0.04 -4.82; Al -0.03 -2.80 -2.55; Al -2.41 -1.43 -2.55; Al 0.77 -1.44 -0.18; Al -1.63 -0.05 -0.18; Sc 0.81 1.41 -0.18; Sc -2.57 1.42 -2.56; Sc 2.51 -1.52 -2.56; Sc -0.87 -1.52 -4.98"}}, {"site_under_the_outermost_atoms_Å": 4.9, "the_guest_lies": "in the site", "formation_energy_eV": {"rev-vdW-DF2": -0.87, "RPBE": -0.95, "BEEF-vdW": -0.93, "r²SCAN+rVV10": -0.93, "range": "0.08 eV, 9% of their mean size", "signs": "agree"}, "in_rev-vdW-DF2": {"move_off_the_site_Å": 0.04, "height_over_the_clean_face's_outermost_atoms_Å": -4.93, "nearest_neighbours_Å": {"Al": [2.76, 2.76, 2.78, 2.78, 2.78, 2.78, 2.79, 2.79], "Sc": [2.94, 2.96, 2.96, 2.98]}, "bader_charge_e": -2.11, "largest_move_of_a_film_atom_Å": 0.16, "it_and_its_neighbours_Å": "Rh 0.00 0.00 -4.93; Al -0.01 2.76 -4.93; Al 2.39 1.37 -4.93; Al -0.81 1.36 -7.21; Al 1.59 -0.02 -7.21; Al -2.40 -1.40 -4.95; Al -0.01 -2.78 -4.95; Al -1.62 0.00 -2.66; Al 0.82 -1.41 -2.66; Sc 0.84 1.46 -2.52; Sc -2.57 1.46 -4.93; Sc 2.55 -1.50 -4.93; Sc -0.86 -1.50 -7.35"}}], "run_times": ["rev-vdW-DF2 single points on a crystal at several volumes in VASP, 3 runs (1 to 4 atoms): 361 to 396 s each on 16 vCPUs (AMD EPYC).", "RPBE single points on a crystal at several volumes in VASP, 3 runs (1 to 4 atoms): 19 to 30 s each on 16 vCPUs (AMD EPYC, Intel Xeon).", "BEEF-vdW single points on a crystal at several volumes in VASP, 3 runs (1 to 4 atoms): 242 to 408 s each on 16 vCPUs (AMD EPYC, Intel Xeon).", "r²SCAN+rVV10 single points on a crystal at several volumes in VASP, 3 runs (1 to 4 atoms): 82 to 170 s each on 16 vCPUs (AMD EPYC).", "a search with the learned potential PET-MAD, 4 runs (72 atoms): 52 to 72 s each on 16 vCPUs (AMD EPYC, Intel Xeon).", "rev-vdW-DF2 relaxation of a slab in VASP, with the learned potential PET-MAD choosing the steps, 6 runs (72 atoms): 368 to 799 s each on 16 vCPUs (AMD EPYC).", "rev-vdW-DF2 single point on a slab in VASP, with Bader's charges by critic2, 5 runs (72 atoms): 532 to 750 s each on 16 vCPUs (AMD EPYC).", "RPBE, BEEF-vdW and r²SCAN+rVV10 single points on a slab in VASP, 4 runs (72 atoms): 1,722 to 3,976 s each on 16 vCPUs (AMD EPYC, Intel Xeon).", "rev-vdW-DF2 test for spin in VASP, 4 runs (72 atoms): 585 to 1,545 s each on 16 vCPUs (AMD EPYC)."]}